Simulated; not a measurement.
{"formula": "Ca2Ni3RhGe4", "space_group": "P-4m2", "property": "orbital make-up of the electronic states", "method": {"name": "r²SCAN, with Löwdin's projections of the states", "program": "our DFT code", "known_error": "In our tests on 61 crystals, our DFT code and VASP agreed within 0.05 eV on a centre and 1 point on a share nine times in ten, but another choice of orbitals often changes a share by 10 to 60% of itself, and typically moves a centre by 0.1 eV, or by 0.3 for an early metal's d and 0.7 for a metal's p."}, "notes": ["Our DFT code projects the states on free atoms' orbitals, made orthogonal by Löwdin's method, and our own script averages over energy, so counts and shares are approximate.", "A shell's centre is the mean energy of the middle 80% of its filled states, over all its element's atoms, and its marks are the means around their 10% and 90% points. Its count includes its share of the bonds, so a formally empty shell has one too.", "Energies are from the Fermi level, and states are counted down to −12 eV, or −17 for Ge 4s and Ge 4p. A shell may have gaps between its marks, so its centre is a mean and needn't be a level. Weight in a distant band can pull a mark far out, and the centre too.", "Densities of states are of both spins, and are converged to about 5%, except beside narrow peaks and in dips. Those at the Fermi level are averaged over about 0.1 eV, so beside a steep edge they take in its tail.", "The rest of the states lies in shells that aren't named, such as most elements' outer s, or in no orbital, as between the atoms. Most metals' empty p shells aren't projected on, so their neighbours' counts and shares take in part of that weight.", "The empty d shell of Ca is projected on for the shares, and not for the counts.", "The d shell of Ca is wide enough to take in part of the neighbours' states, so its weight at the Fermi level can be too high."], "structure": {"cell": {"a": 4.039, "c": 10.031}, "sites": [["Ca", "2g", 0, 0.5, 0.2568], ["Ni", "1a", 0, 0, 0], ["Ni", "2g", 0, 0.5, 0.627], ["Rh", "1b", 0.5, 0.5, 0], ["Ge", "1c", 0.5, 0.5, 0.5], ["Ge", "1d", 0, 0, 0.5], ["Ge", "2g", 0, 0.5, 0.8637]], "relaxed_in": "r²SCAN", "starting_structure": "a calculated one from the Alexandria database"}, "values": {"filled_shells": {"Ni 3d": {"electrons_per_atom": 8.9, "centre_eV": -2.12, "lower_mark_eV": -3.6, "upper_mark_eV": -1.1}, "Rh 4d": {"electrons_per_atom": 8.4, "centre_eV": -3.05, "lower_mark_eV": -4.9, "upper_mark_eV": -1.4}, "Ge 4s": {"electrons_per_atom": 1.5, "centre_eV": -9.04, "lower_mark_eV": -11.0, "upper_mark_eV": -3.9}, "Ge 4p": {"electrons_per_atom": 3.2, "centre_eV": -3.43, "lower_mark_eV": -6.3, "upper_mark_eV": -0.7}}, "states_at_the_fermi_level_per_eV_per_atom": 0.42, "mean_states_per_eV_per_atom_in_ranges_from_the_fermi_level": {"−1.5 to 0 eV": 0.6, "−0.3 to 0 eV": 0.43, "0 to 0.3 eV": 0.48, "0 to 1.5 eV": 0.42}, "shares_at_the_fermi_level_percent": {"Ge 4p": 34, "Ni 3d": 31, "Ca 3d": 15, "Rh 4d": 12, "Ge 4s": 2, "the rest": 7}, "states_at_the_fermi_level_per_eV_per_atom_of_its_element": {"Ca 3d": 0.31, "Ni 3d": 0.43, "Rh 4d": 0.5, "Ge 4s": 0.025, "Ge 4p": 0.35}}, "ground_state": {"method": "r²SCAN", "program": "our DFT code", "energy_above_hull_meV_per_atom": 28, "magnetic_order": "none"}, "notes_on_the_results": {"notes": ["Within 1.5 eV of the Fermi level the density of states, per eV and atom and averaged over about 0.1 eV, is highest (1.10) at the lower end of that range. Within 1.5 eV of the Fermi level it is lowest (0.26) at +1.45 eV."]}, "run_times": {"this_property": ["Our DFT code, r²SCAN single point with density of states, 2 runs (10 atoms, 324 k-points, 1,792-point k-mesh for the density of states): 29 to 30 s each on 16 vCPUs (AMD EPYC).", "Of these, the runs added for the analysis of the shells (methods run: r²SCAN) used 8.0 vCPU-minutes.", "Of these, the runs added for the analysis of the Fermi level (methods run: r²SCAN) used 7.7 vCPU-minutes.", "A calculation may also rest on runs that weren't added for it."]}}